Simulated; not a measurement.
{"formula": "AgCuRuO4", "space_group": "Imma", "property": "magnetic moments under pressure", "method": {"name": "r²SCAN, from cells of slightly less and more volume with the shape and atoms relaxed, at 0 K", "program": "dft", "known_error": "In our tests of r²SCAN on three strongly magnetic metals, the net moment's fall with pressure was within 12% of the measured one in two of them, but three times too small in YFe₂, and in 29 crystals whose d ln m/d ln V was 1 or more, another meta-GGA found no magnetic order in half, and typically differed by a factor of two in the rest."}, "notes": ["The remaining notes are on the crystal's structure and ground state.", "r²SCAN binds monovalent Cu in oxides too weakly against divalent Cu and the metal, by about 0.1 eV for each Cu atom in our test against measurement. So it makes Cu₂O unstable against CuO and Cu, though the real one is stable.", "Without a U, r²SCAN can turn an insulating oxide or halide with moments into a metal.", "r²SCAN can give a metal moments that are too large, or that the real one lacks, and can choose the wrong order."], "caution": "The crystal's structure or ground state is in some doubt; see the notes after the results.", "values": {"log_moment_slope_with_log_volume": 0.41, "hydrostatic_bulk_modulus_GPa": 127}, "structure": {"cell": {"a": 5.613, "b": 6.009, "c": 10.046}, "sites": [["Ag", "4e", 0, 0.25, 0.6692], ["Cu", "4c", 0.25, 0.25, 0.25], ["Ru", "4a", 0, 0, 0], ["O", "8h", 0, 0.0437, 0.1957], ["O", "8i", 0.2256, 0.25, 0.9908]], "relaxed_in": "r²SCAN", "starting_structure": "a calculated one from the Alexandria database"}, "ground_state": {"method": "r²SCAN", "program": "dft", "energy_above_hull_meV_per_atom": 33, "magnetic_order": "ferrimagnetic"}, "notes_on_the_results": {"notes": ["With 2% less and more volume (steps of 0.02 in ln V), and the shape and atoms relaxed, in the same magnetic order, the pressure changes by +2.65 and −2.43 GPa, which is a bulk modulus of 127 GPa. Each 1% of volume changes a by 0.55%, b by 0.22% and c by 0.23%.", "The integral of the spin density's size, which is 0.46 μB per atom, changes by −0.84% when squeezed and by +0.79% when stretched, so d ln m/d ln V is 0.41. The net moment doesn't change.", "The remaining notes are on the crystal's structure and ground state.", "The ground state leaves out spin–orbit coupling, which is strong on Ru, and can change or remove the moments, and with them the order and any gap."]}, "run_times": {"this_property": ["r²SCAN relaxation in a fixed cell, 6 runs (14 atoms, 576 k-points, spin-polarised): from 31 s (2 steps) to 45 s (4 steps) on 16 vCPUs (AMD EPYC), summing to 3.7 min."]}}